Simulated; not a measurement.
{"formula": "C18H28FeN14O2Se2", "space_group": "P-1", "property": "Bader charges", "method": {"name": "r²SCAN+rVV10, with Bader's analysis of the density", "program": "our DFT code", "known_error": "In our tests on over 100 crystals, our DFT code's and VASP's mean charges of an element differed by 0.01 e in the median, and by about 0.3 e at most, in perchlorates, where our DFT code's match a calculation with all the electrons."}, "notes": ["Sites are numbered by element in the order of the structure's list, and are given only where an element's atoms differ by 0.05 e or more.", "A Bader charge is not an oxidation state: in a salt it's usually smaller, and in an alloy it also counts how the atoms share the space.", "Our own script averages the atoms' charges, and gives any maximum of the density on a bond between two like atoms of a non-metal or metalloid to those atoms.", "The remaining notes are on the crystal's structure and ground state.", "The gap in r²SCAN+rVV10 is typically 20 to 30% too narrow, by our tests."], "caution": "The crystal's structure or ground state is in some doubt; see the notes after the results.", "structure": {"cell": {"a": 7.381, "b": 9.149, "c": 10.219, "alpha": 114.76, "beta": 91.77, "gamma": 96.06}, "sites": [["Fe", "1a", 0, 0, 0], ["C", "2i", 0.0758, 0.8258, 0.6904], ["C", "2i", 0.1502, 0.7047, 0.0013], ["C", "2i", 0.1571, 0.0793, 0.7696], ["C", "2i", 0.2648, 0.0824, 0.5398], ["C", "2i", 0.2983, 0.269, 0.1568], ["C", "2i", 0.3842, 0.049, 0.1409], ["C", "2i", 0.4082, 0.5038, 0.5322], ["C", "2i", 0.4259, 0.544, 0.6924], ["C", "2i", 0.4711, 0.0845, 0.5362], ["O", "2i", 0.0166, 0.5697, 0.3121], ["N", "2i", 0.0741, 0.8013, 0.9826], ["N", "2i", 0.0859, 0.9673, 0.8111], ["N", "2i", 0.1348, 0.8454, 0.5775], ["N", "2i", 0.1866, 0.0072, 0.6296], ["N", "2i", 0.2429, 0.1098, 0.1005], ["N", "2i", 0.4638, 0.2999, 0.2257], ["N", "2i", 0.4795, 0.8391, 0.7824], ["H", "2i", -0.0652, 0.4251, 0.7733], ["H", "2i", 0.0274, 0.7082, 0.6868], ["H", "2i", 0.0756, 0.6679, 0.3928], ["H", "2i", 0.1849, 0.2088, 0.8353], ["H", "2i", 0.1962, 0.0146, 0.4312], ["H", "2i", 0.2272, 0.2052, 0.5834], ["H", "2i", 0.2222, 0.3603, 0.1503], ["H", "2i", 0.2922, 0.5471, 0.735], ["H", "2i", 0.3211, 0.387, 0.4775], ["H", "2i", 0.3347, 0.5932, 0.5153], ["H", "2i", 0.3877, 0.922, 0.1128], ["H", "2i", 0.4636, 0.8509, 0.3533], ["H", "2i", 0.4832, 0.8446, 0.5232], ["H", "2i", 0.4948, 0.455, 0.7133], ["Se", "2i", 0.2889, 0.5745, 0.0357]], "relaxed_in": "r²SCAN+rVV10", "starting_structure": "a measured one from the Crystallography Open Database"}, "values": {"mean_charges_e": {"Fe": 1.35, "C": 0.63, "O": -1.23, "N": -1.03, "H": 0.16, "Se": -0.07}, "charges_of_unlike_sites_e": {"C1": 1.06, "C2": 0.7, "C3": 1.06, "C4": 0.35, "C5": 1.05, "C6": 1.04, "C7": 0.02, "C8": 0.34, "C9": 0.01, "N1": -1.41, "N2": -1.26, "N3": -0.76, "N4": -0.89, "N5": -1.27, "N6": -0.9, "N7": -0.73, "H1": 0.57, "H2": 0.16, "H3": 0.61, "H4": 0.17, "H5": 0.06, "H6": 0.07, "H7": 0.17, "H8": 0.11, "H9": 0.01, "H10": 0.03, "H11": 0.13, "H12": 0.02, "H13": 0.04, "H14": 0.05}, "mean_basin_volumes_Å3": {"Fe": 7.9, "C": 8.8, "O": 21.5, "N": 12.5, "H": 5.7, "Se": 36.7}}, "ground_state": {"method": "r²SCAN+rVV10", "program": "our DFT code", "energy_above_hull_meV_per_atom": 198, "magnetic_order": "none"}, "notes_on_the_results": {"notes": ["The remaining notes are on the crystal's structure and ground state.", "Its volume ends 10% smaller than in the measured structure from which it began. The calculation leaves out thermal and zero-point expansion.", "An atom of Fe has a shortest bond of 1.89 Å, against 2.14 in the starting structure. So it may have ended in a lower spin state than the real crystal's, and then the structure, moments and gap aren't the real one's."]}, "run_times": {"this_property": ["Our DFT code, r²SCAN+rVV10 single point with Bader charges (65 atoms, 60 k-points): 45 s on 16 vCPUs (AMD EPYC)."]}}